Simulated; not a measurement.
{"formula": "AlN", "space_group": "Fm-3m", "property": "point defect", "of": {"defect": "Tm on Al's site"}, "method": {"name": "r²SCAN supercell at one k-point, searched from several starting structures in PBEsol, corrected for its size, and set against HSE06's band edges, with the 4f electrons of Tm held in the core, as many as Tm³⁺ has", "program": "VASP 6.6.1, with our DFT code for the band edges and the permittivity, and pydefect 0.10.1 for the correction", "known_error": "This sort of defect wasn't checked systematically, but donors' levels deeper than 0.1 eV were 0.4 eV from measured ones on average, and anion vacancies' 0.6 eV; any level at which the 4f shell of Tm gains or loses an electron is missing, and so is any charge that needs one; formation energies were 0.5 eV off for Schottky and Frenkel pairs, nearly all in halides, and a like calculation of neutral oxygen vacancies was 0.8 eV off."}, "notes": ["Aligned by the mean electrostatic potential, HSE06's valence-band top lies 0.67 eV below r²SCAN's, and its conduction-band bottom 0.14 eV below r²SCAN's, whose gap is 5.53 eV with the supercell's settings. Unless it is said below, a deep level stays put while those edges move, so its depth changes by that edge's shift.", "The 4f electrons of Tm are held in the core, so any band edge, level or trapping that they would bring is left out.", "N₂ is taken as no richer than at 1000 K and 1 bar, and all else is at 0 K.", "An electron that might trap itself beside it wasn't sought. Only the nearest neighbours are listed, so longer bonds may be left out. HSE06 often makes so wide a gap too narrow, by a few tenths of an eV or, in the widest, by over 2 eV, so levels may lie further from one edge or both than is given, and one just inside the true gap may be missed. The edges' error also passes into the formation energies of charged states, and of those with a shallow or localised carrier.", "The remaining notes are on the crystal's structure and ground state.", "A real form can lie above another if it is made at high pressure or temperature. DFT can also misrank two forms, as r²SCAN puts rutile above anatase, and hcp Co above bcc.", "The gap in r²SCAN is typically 20 to 30% too narrow, by our tests."], "caution": "Some of these results are doubtful; see the notes after them.", "values": {"host_band_gap_eV": 6.06, "stable_charges": [0, -1], "transition_levels": [{"charges": "0/-1", "above_valence_band_eV": 5.83, "below_conduction_band_eV": 0.23}], "formation_energy_with_fermi_level_at_valence_band_top_eV": {"0": 2.84, "-1": 8.67, "-2": 14.98, "-3": 21.47}, "formation_energy_with_fermi_level_in_mid_gap_eV": 2.84, "growth_for_these_energies": {"favours_the_defect": "most", "chemical_potentials_from_elements_at_0_K_eV": {"Tm": -1.47, "Al": -0.12}, "in_equilibrium_with": ["solid TmN from the Materials Project"]}, "unpaired_electrons_outside_4f_shells": {"0": 0, "-1": 1}, "capture_of_a_carrier": {"charge_before": -1, "captures": "hole", "zero_phonon_line_eV": 5.83, "relaxation_energy_eV": 0.71, "mean_phonon_energy_meV": 101, "huang_rhys_factor": 7.0, "classical_barrier_to_nonradiative_capture_eV": 9.24, "emission_peak_if_radiative_eV": 5.12, "emission_width_at_300_K_eV": 0.64}}, "structure": {"cell": {"a": 4.038}, "sites": [["Al", "4a", 0, 0, 0], ["N", "4b", 0.5, 0.5, 0.5]], "relaxed_in": "r²SCAN", "starting_structure": "a calculated one from the Materials Project"}, "ground_state": {"method": "r²SCAN", "program": "our DFT code", "energy_above_hull_meV_per_atom": 169, "magnetic_order": "none"}, "notes_on_the_results": {"notes": ["Charges from +2 to −4 were calculated, in a supercell of 78 atoms whose images lie 9.5 Å apart. There, at one mean-value k-point, away from Γ, VASP relaxed 25 defect structures with PBEsol, and then, with r²SCAN, the best at each charge that the defect held. A relaxation stops, often at its first step in the second functional, once it is predicted to gain under 4 meV more in the first or 8 meV in the second, and that gain is counted. One that runs out of steps may have up to 50 meV left. The size correction (after Kumagai and Oba) uses a static permittivity of 17.9.", "At a charge of 0, it has 6 N at 2.16 Å, where Al had 6 N at 2.02 Å. At a charge of −1, with one unpaired electron and 86% of the atoms' spin on one Tm, it has 6 N at 2.17 to 2.22 Å, where Al had 6 N at 2.02 Å.", "At a charge of −1 the defect can capture a hole from the valence-band top, which frees 5.83 eV. The atoms then move, by 0.6 amu^½ Å in mass-weighted distance, and give 0.71 eV to phonons, so the emission peaks at 5.12 eV. Of that relaxation, 0.35 eV is the correction for the cell's size, mostly for the ions' polarisation beyond it. The motion and its forces are only those within the cell. By the forces that set off that motion, the phonons' mean energy is 101 meV, and so the Huang–Rhys factor is 7.0. That makes the band 0.63 eV wide at half its height in the cold, and 0.64 eV at 300 K. The two states' parabolas cross 9.2 eV up, which is the classical barrier to capture without light. Any error in HSE06's gap passes into these energies. Stiff modes rule the phonons' mean energy, so the Huang–Rhys factor is a lower bound. This isn't the light of a transition within Tm's own d or f shells, which wasn't calculated. In our tests in GaN, this method's emission peaks were 0.15 to 0.9 eV too low.", "With the Fermi level at the valence-band top, the formation energy is 28.00 eV at a charge of −4. By these runs that charge is never stable, and in a larger cell the defect may not keep it.", "The remaining notes are on the crystal's structure and ground state.", "The crystal lies 169 meV per atom above another structure of this formula, a measured one (COD 9008860) in space group P6_3mc."]}, "run_times": {"this_property": ["Our DFT code, r²SCAN single point (2 atoms, 8×8×8 k-mesh): 4 s on 4 vCPUs (Intel Xeon).", "Our DFT code, HSE06 single point with band energies (2 atoms, 7×7×7 k-mesh, bands at 1 k-point): 4 s on 16 vCPUs (AMD EPYC).", "Our DFT code, r²SCAN single point with band energies (2 atoms, 10×10×10 k-mesh, bands at 4 k-points): 2 s on 4 vCPUs (AMD EPYC).", "Our DFT code, r²SCAN DFPT Γ-point phonons, permittivity and Born charges with their ground state (2 atoms, 8×8×8 k-mesh, further k-points of its own for the field's response): 5 s on 4 vCPUs (AMD EPYC).", "pydefect, finite-size charge corrections, 31 runs: 2 to 3 s each on 4 vCPUs, summing to 84 s.", "Its runs, timed or not, include those on the perfect crystal, and any on an element, but not those behind its hull of competing phases."]}}